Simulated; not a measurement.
{"formula": "VPd11", "space_group": "Cmmm", "property": "magnetic moments under pressure", "method": {"name": "r²SCAN, from cells of slightly less and more volume with the shape and atoms relaxed, at 0 K", "program": "dft", "known_error": "In our tests of r²SCAN on three strongly magnetic metals, the net moment's fall with pressure was within 12% of the measured one in two of them, but three times too small in YFe₂, and in 29 crystals whose d ln m/d ln V was 1 or more, another meta-GGA found no magnetic order in half, and typically differed by a factor of two in the rest."}, "caution": "The crystal's structure or ground state is in some doubt; see the notes after the results.", "structure": {"cell": {"a": 3.862, "b": 11.693, "c": 7.816}, "sites": [["V", "2a", 0, 0, 0], ["Pd", "2d", 0, 0, 0.5], ["Pd", "4i", 0, 0.338, 0], ["Pd", "4j", 0, 0.3336, 0.5], ["Pd", "4l", 0, 0.5, 0.2405], ["Pd", "8n", 0, 0.1644, 0.2439]], "relaxed_in": "r²SCAN", "starting_structure": "a guess, made by putting other elements into another crystal's structure, and relaxing or resizing it with learned potentials"}, "values": {"log_moment_slope_with_log_volume": 17.1, "hydrostatic_bulk_modulus_GPa": 181}, "ground_state": {"method": "r²SCAN", "program": "dft", "energy_above_hull_meV_per_atom": 1, "magnetic_order": "ferrimagnetic", "kind_of_order_is_decided_in_this_method": false}, "notes_on_the_results": {"notes": ["With 2% less and more volume (steps of 0.02 in ln V), and the shape and atoms relaxed, in the same magnetic order, the pressure changes by +3.85 and −3.38 GPa, which is a bulk modulus of 181 GPa. Each 1% of volume changes a by 0.38%, b by 0.31% and c by 0.31%.", "The integral of the spin density's size, which is 0.19 μB per atom, changes by −35.76% when squeezed and by +32.76% when stretched, so d ln m/d ln V is 17.13. The net moment changes by −0.105 and +0.079 μB per formula unit.", "The remaining notes are on the crystal's structure and ground state.", "The magnetic order is undecided, since the lowest states are too close to rank with confidence. DFT often gives a metal weak moments that the real one lacks, so this one's may not be real."]}, "run_times": {"this_property": ["r²SCAN relaxation in a fixed cell, 10 runs (12 atoms, 540 k-points, spin-polarised): from 59 s (2 steps) to 2.9 min (3 steps) on 16 vCPUs (Intel Xeon), summing to 16 min."]}}